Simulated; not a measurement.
{"formula": "ZrRuRhGa", "space_group": "F-43m", "property": "plasma frequency and Fermi velocity", "method": {"name": "r²SCAN", "program": "The DFT code and BoltzTraP2 26.3.1", "known_error": "In our tests on 28 metals, its plasma frequencies missed the measured ones by 13% in the median and were mostly too high, most of all in the magnets Fe and FeSn, at 1.7 and 2.6 times the measured."}, "notes": ["BoltzTraP2 interpolated the bands from 286 irreducible k-points. The sums over the Fermi surface are at 300 K, without spin–orbit coupling. The plasma frequency is Drude's, unscreened. All electrons are taken to have one mean free path λ, which isn't calculated. Correlations that make electrons heavier are left out."], "values": {"plasma_frequency_eV": 1.51, "rms_fermi_velocity_1e5_m_per_s": 4.24, "resistivity_times_mean_free_path_1e-16_ohm_m2": 99.6}, "structure": {"cell": {"a": 6.264}, "sites": [["Zr", "4a", 0, 0, 0], ["Ru", "4c", 0.25, 0.25, 0.25], ["Rh", "4d", 0.75, 0.75, 0.75], ["Ga", "4b", 0.5, 0.5, 0.5]], "relaxed_in": "r²SCAN", "starting_structure": "a calculated one from the Open Quantum Materials Database"}, "ground_state": {"method": "r²SCAN", "program": "dft", "energy_above_hull_meV_per_atom": 0, "magnetic_order": "none"}, "notes_on_the_results": {"notes": ["On their own k-mesh, these sums have 0.075 states per eV and atom at the Fermi level."]}, "run_times": {"this_property": ["r²SCAN single point with band energies, 5 runs (4 atoms, 9×9×9 k-mesh): from 7 s (bands at 56 k-points) to 15 s (bands at 320 k-points) on 4 vCPUs (AMD EPYC), summing to 58 s.", "BoltzTraP2, band interpolation and Boltzmann transport, 3 runs (4 atoms, 5 bands): from 7 s (120 irreducible k-points) to 10 s (286 irreducible k-points) on 4 vCPUs (Intel Xeon), summing to 26 s.", "Together these used 5.6 vCPU-minutes."]}}